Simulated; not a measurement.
{"formula": "Cu2WS4", "space_group": "I-42m", "property": "point defect", "of": {"defect": "Cu vacancy"}, "method": {"name": "HSE06 supercell at one k-point, with the atoms held where r²SCAN+rVV10 left them after a search in PBEsol, and corrected for its size", "program": "VASP 6.6.1, with our DFT code for the band gap and the permittivities, and pydefect 0.10.1 for the correction"}, "notes": ["Charges from +1 to −1 were calculated, in a supercell of 56 atoms whose images lie 10.8 Å apart. There, at one mean-value k-point, away from Γ, VASP relaxed five defect structures with PBEsol, and then, with r²SCAN+rVV10, the best at each charge that the defect held. A relaxation stops, often at its first step in the second functional, once it is predicted to gain under 4 meV more in the first or 8 meV in the second, and that gain is counted. One that runs out of steps may have up to 50 meV left. The size correction (after Kumagai and Oba) uses a static permittivity of 5.0 to 7.5 by axis.", "The remaining notes are on the crystal's structure and ground state.", "r²SCAN+rVV10 puts Cu's and Ag's filled d levels too high, so such a compound's gap is typically 0.6 to 1.1 eV too narrow, and can close."], "caution": "Some of these results are doubtful; see the notes after them.", "values": {"host_band_gap_eV": 2.33, "stable_charges": [0, -1], "transition_levels": [{"charges": "0/-1", "above_valence_band_eV": null, "below_conduction_band_eV": null}]}, "structure": {"cell": {"a": 5.393, "c": 10.119}, "sites": [["Cu", "4c", 0, 0.5, 0], ["W", "2a", 0, 0, 0], ["S", "8i", 0.239, 0.239, 0.1274]], "relaxed_in": "r²SCAN+rVV10", "starting_structure": "a measured one from the Crystallography Open Database"}, "ground_state": {"method": "r²SCAN+rVV10", "program": "our DFT code", "energy_above_hull_meV_per_atom": 39, "magnetic_order": "none"}, "repeats": [{"of": "the study of a defect in HSE06", "report": ["Where the record gives no value, any figure that this repeat has for it isn't a value either.", "Our DFT code repeated one HSE06 run for each charge that counts, on the structure that was picked from VASP's runs, with its own PAW files. Counting from the valence-band top, it has (0/−1) at 0.37 eV (0.38 eV). VASP's values are in brackets. The gap, the step from the supercell's k-point to the true valence-band top and the permittivity weren't repeated. Our DFT code's orbitals weren't examined, so VASP's runs decide which states count.", "VASP finds no donor level, and the states that our DFT code repeated give none."], "run_times": {"this_calculation": ["Our DFT code, HSE06 single point, 4 runs (1 k-point): from 38 s (55 atoms, charged cell) to 2.2 min (55 atoms, spin-polarised) on 16 vCPUs (AMD EPYC), summing to 5.2 min.", "pydefect, finite-size charge corrections, 2 runs: 2 s each on 4 vCPUs (AMD EPYC).", "Our DFT code, r²SCAN+rVV10 single point with band energies (7 atoms, 147 k-points, bands at 26 k-points): 9 s on 4 vCPUs (AMD EPYC).", "Together these used 84 vCPU-minutes."]}}], "notes_on_the_results": {"notes": ["VASP then ran HSE06 on three of the defect's structures and on the perfect cell, with the atoms held. Those are the states that were stable in r²SCAN or might become so, and the hybrid hasn't tested any other charge. The valence-band top is the perfect cell's highest level, moved by r²SCAN's step from its k-point to the true top, and the gap of 2.3 eV is HSE06's by our DFT code. These values leave out spin–orbit coupling, which narrows the ground state's gap by 0.02 eV.", "A carrier that is widely spread in r²SCAN isn't shown to be localised in the hybrid. In so small a cell its exchange with itself and the size correction then make its level too deep, so that isn't settled. In our tests such acceptors came out 0.15 to 0.35 eV deeper than measured.", "As the Fermi level rises through the gap, the defect's charge goes from 0 to −1. (0/−1) isn't settled, and came out 0.38 eV above the valence-band top and 1.94 eV below the conduction-band bottom. No positive state was found to be stable in the gap (though the crossing (+1/0) lies only 0.20 eV inside the valence band).", "Counting from the valence-band top, the study from r²SCAN+rVV10's energies, in the same gap, has (0/−1) at 0.20 eV.", "At a charge of −1, its 4 nearest S (at first 2.30 Å away) move by under 0.05 Å on average, and its 2 nearest W (at first 2.70 Å away) move by under 0.05 Å on average. At a charge of 0, with one unpaired electron and 49% of the atoms' spin on five S, one W and two Cu, its 4 nearest S (at first 2.30 Å away) move by under 0.05 Å on average, and its 2 nearest W (at first 2.70 Å away) move by under 0.05 Å on average."], "on_the_method": {"known_error": "This sort of defect wasn't checked systematically, but donors' levels deeper than 0.1 eV were 0.3 eV from measured ones on average, and anion vacancies' 0.5 eV."}}, "run_times": {"this_property": ["Our DFT code, r²SCAN single point, 2 runs (7 atoms): 7 s (75 k-points) and 10 s (245 k-points) on 4 vCPUs (AMD EPYC).", "Our DFT code, r²SCAN single point with band energies, 3 runs (7 atoms, 75 k-points): from 9 s (bands at 12 k-points) to 14 s (bands at 63 k-points) on 4 vCPUs (AMD EPYC), summing to 34 s.", "Our DFT code, HSE06 single point with band energies (7 atoms, 75 k-points, bands at 5 k-points): 45 s on 16 vCPUs (AMD EPYC).", "Our DFT code, r²SCAN single point with band energies (7 atoms, 147 k-points, bands at 4 k-points): 9 s on 4 vCPUs (AMD EPYC).", "Our DFT code, r²SCAN DFPT Γ-point phonons, permittivity and Born charges with their ground state (7 atoms, 5×5×5 k-mesh, further k-points of its own for the field's response): 22 s on 16 vCPUs (AMD EPYC).", "pydefect, finite-size charge corrections, 8 runs: 2 to 3 s each on 4 vCPUs (AMD EPYC), summing to 17 s.", "Its runs, timed or not, include those on the perfect crystal, and the semilocal search for the defect's structures."]}}